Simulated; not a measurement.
{"material": "amorphous Ta₀.₇Hf₀.₃O₂.₃₅ on 4H-SiC", "family": "amorphous insulators on GaN and silicon carbide", "design": {"channel": "4H-SiC", "host": "Ta", "guest": "Hf", "share": 0.3, "nitrogen": 0}, "what": "one cell of amorphous Ta₀.₇Hf₀.₃O₂.₃₅", "formula": "Hf9Ta20O68", "method": "Quenched from the melt with the learned potential PET-MAD, which also gave the vibrations, and relaxed with its cell in r²SCAN (our DFT code). The gap with vibrations is from one snapshot, so its difference from the gap at rest is noisy. A gap is at Γ. It passes over one filled level for every 20 anions, and up to as many empty ones that are spread over fewer than ten atoms. The optical permittivity is from r²SCAN in VASP.", "check_against_measurements": {"summary": "Barriers for holes were compared with 18 photoemission values from three groups, mostly of simple oxides on GaN. A change of insulator within one group's values was 0.63 eV off, against 1.03 eV for predicting no change, but among the metal oxides alone it was hardly better than predicting no change. Barriers for electrons failed the same check (1.6 eV off, no better than no change), and oxynitrides, the interface's own dipole and the other properties are unchecked.", "properties": {"barrier for holes": {"bar": "missed, with an error in a change of 0.63 eV, where 0.5 was allowed and predicting no change gives 1.03", "least_change_taken_as_resolved": "0.65 eV"}}, "failed": {"barrier for electrons": "an error in a change of 1.63 eV, against a bar of 0.50 and 1.60 for predicting no change"}}, "known_limit": "Against 12 measured cases on GaN and SiC, ten of this method's conduction edges were within about 0.8 eV, as often high as low. MgO's was about 3 eV too low, and that of an oxide of Al and Ti 1.5 eV too high. So a change in the barrier for electrons between insulators was no better than predicting none.", "caveats": ["By our own rule, a cell is partly crystallised if its cations' strongest Bragg peak is over half a perfect crystal's. Glassy ones have 0.15 to 0.4 of it, and some lie between.", "The hybrid's gaps of these glasses can miss those of real films by about 2 eV either way. Silica's is 9.9 eV against a measured 8.9 (Afanas'ev and Stesmans, 2000), and MgO's barriers on GaN are 2.3 eV for holes and 0.1 for electrons, against a measured 1.2 and 2.8 (Supardan and colleagues, 2019)."], "quench_ps": 14.1, "partly_crystallised": false, "density_g_cm3": 7.63, "optical_permittivity_zz": 4.14, "gap_ev": {"r2scan": 3.909, "hse06": 5.001, "dielectric_dependent_pbe0": 5.691, "dielectric_dependent_pbe0_with_vibrations": 5.505}, "cations": {"Hf": {"anions_around": 6.222, "median_bond_angstrom": 2.115}, "Ta": {"anions_around": 5.6, "median_bond_angstrom": 1.971}}, "largest_force_left_ev_angstrom": 0.028, "structure_from_learned_potential": {"lattice_angstrom": [[11.224, 0.0, 0.0], [0.0, 11.224, 0.0], [0.0, 0.0, 11.224]], "sites_fractional": [["O", 0.8509, 0.8726, 0.9468], ["Hf", 0.3516, 0.2519, 0.0891], ["Hf", 0.0157, 0.9298, 0.6621], ["Hf", 0.3787, 0.0879, 0.333], ["O", 0.1327, 0.0703, 0.0017], ["O", 0.198, 0.1778, 0.7399], ["O", 0.5668, 0.8733, 0.0498], ["Ta", 0.3157, 0.2976, 0.7854], ["O", 0.1446, 0.7766, 0.3067], ["Ta", 0.0885, 0.1425, 0.1552], ["O", 0.3329, 0.1835, 0.9204], ["O", 0.8408, 0.947, 0.7207], ["Ta", 0.8072, 0.7649, 0.7923], ["O", 0.9179, 0.462, 0.2591], ["O", 0.9531, 0.7628, 0.7163], ["O", 0.9955, 0.3114, 0.7736], ["O", 0.3313, 0.4245, 0.8957], ["Ta", 0.7497, 0.2433, 0.4518], ["O", 0.4588, 0.7455, 0.8388], ["O", 0.6993, 0.7125, 0.6632], ["O", 0.4882, 0.3567, 0.0905], ["Hf", 0.9168, 0.4788, 0.4292], ["O", 0.2048, 0.9148, 0.6308], ["Ta", 0.3796, 0.5949, 0.8874], ["O", 0.3141, 0.6477, 0.0273], ["Ta", 0.5259, 0.67, 0.3072], ["Ta", 0.2106, 0.8426, 0.4796], ["O", 0.3421, 0.9295, 0.9472], ["O", 0.4536, 0.2589, 0.7109], ["O", 0.6592, 0.4772, 0.7359], ["O", 0.9568, 0.6465, 0.4222], ["O", 0.3197, 0.9293, 0.3949], ["O", 0.7116, 0.6964, 0.9586], ["O", 0.1999, 0.2122, 0.4939], ["Ta", 0.916, 0.299, 0.9178], ["Ta", 0.5208, 0.1117, 0.6317], ["O", 0.5377, 0.5409, 0.9187], ["O", 0.8032, 0.8505, 0.4075], ["O", 0.977, 0.4458, 0.9803], ["Ta", 0.3039, 0.5428, 0.6044], ["O", 0.1823, 0.2974, 0.0838], ["O", 0.6205, 0.0636, 0.9535], ["O", 0.2297, 0.3976, 0.6704], ["Ta", 0.63, 0.3858, 0.1763], ["Ta", 0.6028, 0.0615, 0.1255], ["Ta", 0.6707, 0.9503, 0.3974], ["Ta", 0.7355, 0.7956, 0.0952], ["O", 0.2688, 0.615, 0.7596], ["O", 0.433, 0.097, 0.1376], ["Ta", 0.2182, 0.695, 0.1699], ["O", 0.1264, 0.7918, 0.0659], ["O", 0.5385, 0.6319, 0.4671], ["O", 0.6129, 0.2393, 0.5374], ["O", 0.7813, 0.0933, 0.3962], ["O", 0.0827, 0.9387, 0.8356], ["Ta", 0.4984, 0.8956, 0.8914], ["Ta", 0.75, 0.041, 0.8309], ["O", 0.8885, 0.3042, 0.5249], ["O", 0.7524, 0.5077, 0.5059], ["O", 0.2608, 0.6893, 0.524], ["O", 0.5477, 0.5044, 0.2637], ["O", 0.7182, 0.4752, 0.0741], ["O", 0.6641, 0.6949, 0.2031], ["Hf", 0.9547, 0.7927, 0.3374], ["O", 0.4595, 0.5337, 0.6494], ["Ta", 0.2116, 0.3331, 0.3903], ["O", 0.4138, 0.1174, 0.5068], ["O", 0.3069, 0.4611, 0.4505], ["O", 0.6127, 0.9851, 0.5489], ["O", 0.8918, 0.7789, 0.1639], ["O", 0.7628, 0.3511, 0.8939], ["O", 0.9576, 0.2479, 0.0852], ["O", 0.3403, 0.2694, 0.2879], ["O", 0.0846, 0.2824, 0.2792], ["O", 0.153, 0.5466, 0.1897], ["O", 0.2195, 0.0836, 0.2358], ["Ta", 0.6355, 0.5731, 0.6013], ["Hf", 0.2385, 0.0324, 0.8503], ["Hf", 0.0367, 0.413, 0.1411], ["O", 0.5592, 0.8327, 0.3504], ["O", 0.37, 0.6983, 0.2529], ["O", 0.9998, 0.0989, 0.6157], ["O", 0.0403, 0.8804, 0.4799], ["O", 0.6741, 0.1374, 0.7272], ["O", 0.0772, 0.4119, 0.483], ["O", 0.8766, 0.1241, 0.904], ["Ta", 0.7046, 0.517, 0.8977], ["Hf", 0.0165, 0.9168, 0.0117], ["O", 0.4454, 0.0131, 0.7575], ["Hf", 0.0605, 0.2584, 0.6165], ["O", 0.8352, 0.5974, 0.8219], ["O", 0.6671, 0.2114, 0.1397], ["O", 0.5586, 0.0627, 0.3095], ["O", 0.989, 0.007, 0.1668], ["O", 0.721, 0.9522, 0.1886], ["O", 0.6589, 0.8846, 0.8169], ["O", 0.7183, 0.3415, 0.323]]}, "structure_after_r2scan": {"lattice_angstrom": [[11.336, -0.012, 0.157], [-0.012, 11.142, 0.329], [0.157, 0.329, 10.89]], "sites_fractional": [["O", 0.8453, 0.8807, 0.9444], ["Hf", 0.3549, 0.2753, 0.0728], ["Hf", 0.0218, 0.9323, 0.6539], ["Hf", 0.3762, 0.0861, 0.32], ["O", 0.1222, 0.0539, 0.0068], ["O", 0.2002, 0.1724, 0.7402], ["O", 0.5694, 0.8995, 0.0444], ["Ta", 0.3148, 0.2895, 0.7797], ["O", 0.1522, 0.7618, 0.304], ["Ta", 0.087, 0.1276, 0.1654], ["O", 0.3306, 0.1722, 0.9236], ["O", 0.8425, 0.9584, 0.713], ["Ta", 0.7992, 0.7854, 0.7871], ["O", 0.9187, 0.4667, 0.243], ["O", 0.9408, 0.7711, 0.6974], ["O", 0.013, 0.3247, 0.7698], ["O", 0.3436, 0.4026, 0.9109], ["Ta", 0.7426, 0.2328, 0.4888], ["O", 0.4622, 0.7413, 0.8334], ["O", 0.6858, 0.7275, 0.6712], ["O", 0.501, 0.3664, 0.1161], ["Hf", 0.8921, 0.4778, 0.4173], ["O", 0.204, 0.9104, 0.6197], ["Ta", 0.3903, 0.5804, 0.8782], ["O", 0.3162, 0.6276, 0.0241], ["Ta", 0.5194, 0.6592, 0.3226], ["Ta", 0.2119, 0.8385, 0.4674], ["O", 0.3397, 0.9155, 0.9566], ["O", 0.4536, 0.2514, 0.7043], ["O", 0.6877, 0.4844, 0.7373], ["O", 0.9446, 0.645, 0.4053], ["O", 0.3341, 0.9163, 0.3826], ["O", 0.6919, 0.7131, 0.9528], ["O", 0.203, 0.2342, 0.4987], ["Ta", 0.9249, 0.3035, 0.916], ["Ta", 0.5056, 0.1112, 0.6101], ["O", 0.5478, 0.5357, 0.9247], ["O", 0.8117, 0.8578, 0.4072], ["O", 0.9908, 0.4461, 0.9758], ["Ta", 0.3311, 0.5479, 0.5971], ["O", 0.1805, 0.2811, 0.0789], ["O", 0.6471, 0.1046, 0.9484], ["O", 0.2447, 0.4055, 0.6677], ["Ta", 0.6396, 0.3858, 0.2004], ["Ta", 0.6081, 0.0744, 0.1199], ["Ta", 0.6719, 0.944, 0.3976], ["Ta", 0.7266, 0.8041, 0.0907], ["O", 0.2766, 0.6098, 0.7561], ["O", 0.443, 0.1192, 0.1286], ["Ta", 0.2225, 0.6716, 0.17], ["O", 0.1188, 0.7622, 0.0668], ["O", 0.4862, 0.6147, 0.4989], ["O", 0.5769, 0.238, 0.496], ["O", 0.7748, 0.0955, 0.4127], ["O", 0.0814, 0.9279, 0.8367], ["Ta", 0.4912, 0.8909, 0.8847], ["Ta", 0.7523, 0.0677, 0.8084], ["O", 0.8749, 0.3194, 0.5494], ["O", 0.7283, 0.5431, 0.4912], ["O", 0.256, 0.6849, 0.524], ["O", 0.5583, 0.4972, 0.3014], ["O", 0.7234, 0.4845, 0.0901], ["O", 0.6454, 0.6994, 0.201], ["Hf", 0.9586, 0.8022, 0.3268], ["O", 0.468, 0.5213, 0.6999], ["Ta", 0.2089, 0.3507, 0.3789], ["O", 0.3874, 0.1037, 0.5041], ["O", 0.3094, 0.4654, 0.4438], ["O", 0.6017, 0.9817, 0.5512], ["O", 0.8844, 0.7794, 0.1529], ["O", 0.7721, 0.3576, 0.9084], ["O", 0.9582, 0.2356, 0.0831], ["O", 0.3282, 0.2703, 0.2758], ["O", 0.0771, 0.2605, 0.2816], ["O", 0.1709, 0.5131, 0.2098], ["O", 0.2201, 0.0661, 0.2372], ["Ta", 0.6271, 0.5846, 0.615], ["Hf", 0.2336, 0.0253, 0.8603], ["Hf", 0.04, 0.3996, 0.1413], ["O", 0.5771, 0.8039, 0.3886], ["O", 0.3767, 0.6908, 0.2472], ["O", 1.0, 0.1049, 0.6028], ["O", 0.045, 0.8856, 0.4661], ["O", 0.6956, 0.1625, 0.6755], ["O", 0.0629, 0.4139, 0.4607], ["O", 0.8843, 0.1348, 0.8762], ["Ta", 0.7138, 0.5243, 0.9088], ["Hf", 0.0099, 0.8965, 0.0199], ["O", 0.4395, 0.0109, 0.7567], ["Hf", 0.052, 0.2677, 0.6058], ["O", 0.8415, 0.6195, 0.8422], ["O", 0.6763, 0.217, 0.166], ["O", 0.5507, 0.0406, 0.3049], ["O", 0.9957, 0.9788, 0.1891], ["O", 0.7188, 0.9544, 0.1917], ["O", 0.6545, 0.9159, 0.8124], ["O", 0.7435, 0.349, 0.3526]]}, "run_times": ["r²SCAN and HSE06 on the channel's crystal in our DFT code (8 atoms): 8 s on 16 vCPUs (Intel Xeon).", "melt, quench and vibrations of the glass with PET-MAD, 6 runs (97 atoms): 1,628 to 2,008 s each on 4 vCPUs (AMD EPYC).", "r²SCAN relaxation of the glass in our DFT code, 6 runs (97 atoms): 129 to 604 s each on 16 vCPUs (AMD EPYC, Intel Xeon).", "levels of the glass in our DFT code, once with HSE06 and twice with dielectric-dependent PBE0, 6 runs (97 atoms): 219 to 440 s each on 16 vCPUs (AMD EPYC, Intel Xeon).", "melt and quench of the insulator on the channel with PET-MAD, 10 runs (267 atoms): 796 to 1,703 s each on 16 vCPUs (AMD EPYC, Intel Xeon).", "r²SCAN relaxation of the stack in our DFT code, 10 runs (363 atoms): 276 to 622 s each on 16 vCPUs (AMD EPYC, Intel Xeon)."]}